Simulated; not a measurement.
{"formula": "SrLaAgSe2S", "space_group": "Cmcm", "property": "Seebeck coefficient against doping and temperature", "of": {"carriers": "holes"}, "method": {"name": "Boltzmann equation at a constant relaxation time, on HSE06's bands with spin–orbit coupling, as our own script fitted them to its levels and r²SCAN's", "program": "The DFT code and BoltzTraP2 26.3.1", "known_error": "In our only tests with gaps over 1 eV in r²SCAN, on three oxides and TiCoSb, whose gaps reach 2.2 eV, it fell short of all 14 measured coefficients, typically by a third. Our checks add no k-points between the lines that a note describes, so a value can occasionally be off by several times what they show, above all where many bands cross near an edge, as in a supercell."}, "notes": ["Each mass is that of one parabolic band with as many holes and the same conductivity or Seebeck coefficient.", "The values without an axis are for grains of all orientations side by side.", "While one sign of carrier conducts, the coefficient depends on how the relaxation time changes with energy, and not on its length. The second set of values has scattering in proportion to the density of states, which in doped crystals missed measurements by more, nearly always falling short, and sometimes had the wrong sign.", "Doping only moves the Fermi level in the static crystal's bands, which is crude at 10²¹ per cm³. Phonon drag and polarons are left out, and whether the crystal can be so doped or so heated isn't calculated.", "The remaining notes are on the crystal's structure and ground state.", "r²SCAN+rVV10 puts Cu's and Ag's filled d levels too high, so such a compound's gap is typically 0.6 to 1.1 eV too narrow, and can close."], "caution": "Some of these results are doubtful; see the notes after them.", "structure": {"cell": {"a": 4.251, "b": 13.63, "c": 10.77}, "sites": [["Ag", "4c", 0, 0.4772, 0.25], ["Sr", "4c", 0, 0.7426, 0.25], ["La", "4a", 0, 0, 0], ["Se", "8f", 0, 0.352, 0.065], ["S", "4c", 0, 0.0852, 0.25]], "relaxed_in": "r²SCAN+rVV10", "starting_structure": "a calculated one from the Open Quantum Materials Database"}, "values": {"net_doping_per_cm3": [1e+18, 1e+19, 1e+20, 1e+21], "seebeck_coefficient_microvolt_per_K": {"300 K": [522, 328, 156, 49], "600 K": [633, 435, 246, 104], "900 K": [702, 504, 310, 147]}, "seebeck_coefficient_with_scattering_by_density_of_states_microvolt_per_K": {"300 K": [433, 242, 92, 11], "600 K": [549, 352, 169, 34], "900 K": [615, 417, 225, 65]}, "seebeck_coefficient_by_axis_microvolt_per_K": {"a": {"300 K": [527, 332, 158, 45], "600 K": [632, 434, 244, 94], "900 K": [695, 497, 302, 134]}, "b": {"300 K": [545, 350, 171, 54], "600 K": [649, 452, 260, 106], "900 K": [710, 512, 317, 143]}, "c": {"300 K": [475, 282, 116, 38], "600 K": [589, 392, 208, 145], "900 K": [703, 506, 320, 208]}}, "conductivity_over_relaxation_time_1e18_per_ohm_m_s": {"300 K": [0.03, 0.3, 2.8, 20], "600 K": [0.025, 0.25, 2.4, 19], "900 K": [0.021, 0.21, 2.1, 17]}, "conductivity_over_relaxation_time_by_axis_1e18_per_ohm_m_s": {"a": {"300 K": [0.041, 0.4, 3.9, 27], "600 K": [0.035, 0.35, 3.3, 25], "900 K": [0.029, 0.29, 2.8, 22]}, "b": {"300 K": [0.03, 0.31, 3.2, 28], "600 K": [0.03, 0.3, 3.0, 26], "900 K": [0.027, 0.27, 2.6, 23]}, "c": {"300 K": [0.019, 0.18, 1.4, 4.3], "600 K": [0.011, 0.11, 0.93, 5.3], "900 K": [0.0082, 0.081, 0.77, 6.3]}}, "fermi_level_below_the_valence_band_top_eV": {"300 K": [-0.08, -0.02, 0.06, 0.22], "600 K": [-0.24, -0.12, 0.01, 0.2], "900 K": [-0.43, -0.25, -0.06, 0.17]}, "conductivity_mass_in_electron_masses": {"300 K": [0.94, 0.95, 1.0, 1.4], "600 K": [1.1, 1.1, 1.2, 1.5], "900 K": [1.3, 1.3, 1.4, 1.6]}, "seebeck_mass_in_electron_masses": {"300 K": [1.2, 1.3, 1.4, 1.6], "600 K": [1.5, 1.5, 1.5, 1.9], "900 K": [1.7, 1.7, 1.7, 2.0]}, "highest_power_factor_over_relaxation_time_1e10_W_per_m_K2_s": {"300 K": 7.0, "600 K": 21, "900 K": 37}, "doping_at_that_power_factor_per_cm3": {"300 K": 1e+20, "600 K": 1e+21, "900 K": 1e+21}, "seebeck_coefficient_at_that_power_factor_microvolt_per_K": {"300 K": 132, "600 K": 104, "900 K": 147}, "gap_of_these_bands_eV": 2.27}, "ground_state": {"method": "r²SCAN+rVV10", "program": "dft", "energy_above_hull_meV_per_atom": 26, "magnetic_order": "none"}, "notes_on_the_results": {"notes": ["The bands are r²SCAN's, corrected by a fit to HSE06's own levels at 36 k-points. Near the edges the fit misses a point that is left out of it by about 5 meV, on average.", "The bands have a gap of 2.27 eV, against a gap of 1.92 eV in r²SCAN with spin–orbit coupling. HSE06 places f bands only roughly, so these results would be unreliable if the narrow f bands of La lay near a band edge, which this calculation doesn't tell.", "Within 0.3 eV of their top, the valence bands have maxima at Γ (one valley), at Γ (one valley, 0.03 eV lower) and at Γ (one valley, 0.23 eV lower).", "The sums count the calculated bands' states within 1.2 eV of the band edges, with BoltzTraP2's limit on the Fermi function's argument (fd._FD_XMAX) set to 60. For the second set, our script finds the mean squared velocity at each energy in bins of 0.005 meV, on up to eight randomly shifted k-meshes.", "BoltzTraP2 interpolated the bands from 344 k-points that symmetry leaves distinct, and misses further points near the edges by about 1 meV. The crystal's lattice planes lie up to 10.8 Å apart, so each k-point near a band edge was put on a line of 12 across the zone, at right angles to those planes. As a check, the sums were repeated with lines of half as many, and with a Fourier series that is smoother from one line to the next, each time with other random shifts. That changes the given tables of Seebeck coefficients and conductivities by 4% or less, with a coefficient's size taken as at least 86 μV/K and at most 500.", "The highest power factor is sought among the dopings of 10¹⁷ to 10²¹ per cm³ that give the coefficient the carriers' own sign, and leave the Fermi level within 0.5 eV of the gap. At 600 and 900 K it is still rising at one of those limits."]}, "run_times": {"this_property": ["r²SCAN single point, 2 runs (12 atoms): 12 s (48 k-points) and 20 s (144 k-points) on 4 vCPUs (AMD EPYC).", "r²SCAN single point with band energies, 2 runs (12 atoms, 48 k-points): 16 s (bands at 16 k-points) and 19 s (bands at 52 k-points) on 4 vCPUs (AMD EPYC).", "r²SCAN+SOC single point with band energies, 6 runs (12 atoms, 48 k-points): from 20 s (bands at 55 k-points) to 56 s (bands at 34 k-points) on 16 vCPUs, summing to 3.1 min.", "Gaussian-process model of a hybrid's correction to the bands, 3 runs: 1 to 2 s each on 4 vCPUs (Intel Xeon), summing to 4 s.", "HSE06+SOC single point with band energies, 2 runs (12 atoms, 12 k-points, light settings): 4.1 min (bands at 12 k-points) and 6.7 min (bands at 18 k-points) on 16 vCPUs (Intel Xeon).", "r²SCAN+SOC single point with band energies, 3 runs (12 atoms, 48 k-points): from 68 s (bands at 63 k-points) to 2.2 min (bands at 64 k-points) on 16 vCPUs (Intel Xeon), summing to 4.5 min.", "BoltzTraP2, band interpolation and Boltzmann transport, 3 runs (12 atoms, 10 bands): from 11 s (344 irreducible k-points) to 13 s (223 irreducible k-points) on 4 vCPUs (AMD EPYC), summing to 36 s.", "BoltzTraP2, band interpolation and search for valleys (12 atoms, 10 bands, 160 irreducible k-points): 3 s on 4 vCPUs (AMD EPYC).", "Together these used 5.1 vCPU-hours."]}}